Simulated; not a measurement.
{"formula": "KHF2", "space_group": "I4/mcm", "property": "lattice thermal conductivity", "of": {"temperature_K": 600}, "method": {"name": "the phonons' Boltzmann equation with three-phonon, four-phonon and isotope scattering, and wave-like tunnelling between branches, on forces from r²SCAN", "program": "The DFT code, phono3py 4.13 and FourPhonon 1.3, with our own scripts for the force constants", "known_error": "In our tests near 300 K, some in PBEsol, crystals that were too anharmonic for this method or had imaginary modes came out at 0.3 to 4 times the measured value."}, "notes": ["Wavevectors q are in the reciprocal axes of the conventional cell.", "The remaining notes are on the crystal's structure and ground state.", "The gap of a halide in r²SCAN is typically 25 to 35% too narrow, by our tests."], "caution": "Some of these results are doubtful; see the notes after them.", "values": {"conductivity_W_per_m_K": null}, "structure": {"cell": {"a": 5.615, "c": 6.731}, "sites": [["K", "4a", 0, 0, 0.25], ["H", "4d", 0, 0.5, 0], ["F", "8h", 0.1434, 0.6434, 0]], "relaxed_in": "r²SCAN", "starting_structure": "a measured one from the Crystallography Open Database"}, "ground_state": {"method": "r²SCAN", "program": "dft", "energy_above_hull_meV_per_atom": 0, "magnetic_order": "none"}, "notes_on_the_results": {"notes": ["The conductivity isn't settled, since in displacements as large as thermal motion's at 600 K the cubic forces are 37.6% of the harmonic ones, and we trust force constants of the lattice at rest only up to 30%. The fitted force constants give no imaginary phonon.", "The calculation gives its phonons a mean width of 27.6% of their frequencies, counting none as over 100%, which is too wide for the method, whose limit is 8%. That width may be the method's error, since the crystal has stiff bonds, with phonons up to 1713 cm⁻¹, and where such bonds swing, as in a molecular ion, this method can overstate four-phonon scattering. Without four-phonon scattering, whose calculated rates are unsure once they are so high, the mean width would be 7.7%. The solution itself came to 0.84 W/(m K), as a mean over directions. That and the figures below may be far off, and count as no values. In our tests, crystals that were too anharmonic mostly came out at 0.4 to 0.9 times their measured conductivities, but CuI at 4 times. The force constants were fitted to the forces in 90 randomly displaced supercells, with Born charges found by perturbation theory with r²SCAN.", "By direction, the solution came to 0.92 W/(m K) in the plane of a and b, and 0.66 along c.", "The heat capacity is 2.63 MJ/(m³ K). In displacements as large as classical thermal motion's, the cubic forces are 38% of the harmonic ones. The strongest bonds set that figure, which says little of a loosely held atom. Over all the modes, most of which carry little heat, the phonons' widths are on average 27.6% of their frequencies, and would be 7.7% without four-phonon scattering. Four-phonon collisions make 40% of the scattering of those that carry the heat.", "Half of the heat is carried by phonons below 61 cm⁻¹, and nine tenths below 143, in a spectrum that reaches 1713 and whose widest gap runs from 648 to 1207. Half is carried by free paths of over 2.3 nm, in modes that hold 1.1% of the heat capacity. Half is carried by phonons that are faster than 2.4 km/s, and half by those that live longer than 0.84 ps. These medians follow whichever modes still carry the heat, so more scattering can raise them.", "By frequency, 33% of the heat is carried below 40 cm⁻¹, and from there, in steps of 20 cm⁻¹, the shares are 17, 18, 12, 6, 5, 4 and 3%, with 4% above 180. By branch, counted from the lowest at each wavevector, the first 6 carry 20, 30, 28, 2, 4 and 1%, and the other 18 together 15%.", "These are the 8 modes with the largest shares of the heat on this mesh of 1,458 wavevectors, each with its number of equivalent wavevectors, its frequency, speed and lifetime, and their joint share: branch 1 at q = (1/9, 0, 1/9), ×8, 22 cm⁻¹, 2.6 km/s, 9.7 ps, 5.4%; branch 3 at q = (1/9, 0, 0), ×4, 31 cm⁻¹, 4.6 km/s, 3.8 ps, 4.2%; branch 2 at q = (1/9, 0, 0), ×4, 21 cm⁻¹, 3.1 km/s, 7.6 ps, 3.8%; branch 3 at q = (0, 0, 1/9), ×2, 25 cm⁻¹, 4.5 km/s, 8.6 ps, 3.4%; branch 3 at q = (2/9, 1/9, 1/9), ×16, 74 cm⁻¹, 4.4 km/s, 0.88 ps, 2.1%; branch 3 at q = (1/9, 0, 1/9), ×8, 38 cm⁻¹, 4.3 km/s, 1.4 ps, 2.1%; branch 2 at q = (1/9, 0, 1/9), ×8, 24 cm⁻¹, 2.9 km/s, 2.8 ps, 1.9%; branch 3 at q = (1/9, 1/9, 0), ×4, 48 cm⁻¹, 5.0 km/s, 1.7 ps, 1.8%. The modes nearest Γ also stand for the longer waves that the mesh misses, so their shares, and those of the lowest frequencies, depend on the mesh. The four-phonon rates are sampled at random, so the lifetime and share of a mode that is scattered mostly that way can be far off.", "It would be the same with one isotope of each element, and the same by relaxation times. Tunnelling between modes gives 51% of it, or 0.43 W/(m K), which is left out of the shares of the heat above. Our own correction for the longest sound waves, which phono3py's mesh samples poorly, gives 6% of the conductivity. In grains of 100 nm, whose walls scatter every phonon, it is 0.81 W/(m K), or 96% as much. Of the heat in those grains, tunnelling aside, half is carried below 64 cm⁻¹ and nine tenths below 148, and the lowest three branches carry 77%. With the bulk crystal's tunnelling, the conductivity within such a grain is 0.90 W/(m K) along a, 0.90 along b and 0.63 along c. Tunnelling isn't calculated again for the mean values with one isotope of each element and in grains, but is held at 0.43 W/(m K). No value is given without four-phonon scattering, since it came out over three times as high or unphysical, as can happen where a mode has almost no three-phonon decay on the mesh.", "By the fitted force constants, the lowest optical mode at Γ is 100 cm⁻¹, with 54% of its kinetic energy on K and 46% on F; and the lowest mode of the waves that double the cell, at q = (1/2, 1/2, 0), is 71 cm⁻¹, moving the atoms mostly along c, with 56% of its kinetic energy on K and 44% on F.", "At 600 K its phonons are strongly damped. Heat then also shifts their frequencies, which is left out, and can change the value by a third or more. The widths and the four-phonon share may be too high, and the conductivity too low, since the crystal has stiff bonds, with phonons up to 1713 cm⁻¹, and where such bonds swing, as in a molecular ion, this method can overstate four-phonon scattering. Hydrogen's zero-point motion is large, and its effect on the force constants is left out. In our test, r²SCAN gave LiH 1.5 times its measured conductivity, and NaH 3 times a pressed pellet's.", "A separate calculation of its harmonic spectrum, by frozen waves, found no imaginary mode at its own wavevectors."]}, "run_times": {"this_property": ["Drawing of randomly displaced supercells: 1 s on 4 vCPUs (AMD EPYC).", "r²SCAN single point, 94 runs: from 6 s (24 atoms, 12 k-points) to 19 s (40 atoms, 9 k-points) on 4 vCPUs (AMD EPYC), summing to 20 min.", "r²SCAN DFPT permittivity and Born charges with their ground state (8 atoms, 5×5×5 k-mesh, further k-points of its own for the field's response): 7 s on 4 vCPUs (AMD EPYC).", "phono3py and FourPhonon, phonon Boltzmann transport with three-phonon scattering and randomly sampled four-phonon processes, after a fit of force constants to given forces (8 atoms, 1,458 three-phonon q-points): 3.1 min on 16 vCPUs (AMD EPYC).", "Together these used 2.2 vCPU-hours."]}}